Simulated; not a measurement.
{"formula": "V3Ni2Rh3", "space_group": "Pmmm", "property": "altermagnetism and spin splitting", "method": {"name": "r²SCAN", "program": "dft", "known_error": "Its classing of a given order agreed with a second analysis for all 137 antiferromagnets in our tests, so it is as sure as the calculated order and structure."}, "caution": "The crystal's structure or ground state is in some doubt; see the notes after the results.", "structure": {"cell": {"a": 3.733, "b": 3.754, "c": 7.182}, "sites": [["V", "1a", 0, 0, 0], ["V", "2s", 0.5, 0, 0.2521], ["Ni", "2r", 0, 0.5, 0.2511], ["Rh", "1c", 0, 0, 0.5], ["Rh", "1f", 0.5, 0.5, 0], ["Rh", "1h", 0.5, 0.5, 0.5]], "relaxed_in": "r²SCAN", "starting_structure": "a calculated one from the Alexandria database"}, "values": {"is_altermagnet": false, "largest_spin_moment_within_a_sphere_μB": 0.6}, "ground_state": {"method": "r²SCAN", "program": "dft", "energy_above_hull_meV_per_atom": 49, "magnetic_order": "antiferromagnetic"}, "notes_on_the_results": {"notes": ["In the calculated order, spins are opposed in all of the V1–V1 pairs at 3.73 Å and in none at 3.75 Å. An element's sites are numbered as they come in the structure. The real crystal's pattern can be another.", "It isn't an altermagnet, since a translation takes one spin's atoms to the other's, which makes the two spins' bands the same at every k-point. None of the orders that were searched is one.", "The remaining notes are on the crystal's structure and ground state.", "DFT often gives a metal weak moments that the real one lacks, so this one's may not be real."]}}